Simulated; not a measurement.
{"series": "Permittivity and gap: anatase TiO₂ with 4 Zn for Ti and 8 M for Ti in 12 formula units, in the lowest arrangement found, stress-free", "what_changes": "M", "about": "These values are gathered from the members' own records, and the series may have further members that aren't given here. A pair of members is compared in the methods that have both. The methods disagree on it if two put it in opposite orders, each by more than any stated margin, and it's otherwise too close to tell if one is within that margin. Signs are counted likewise. A percentage is null where the mean size is within the margin. Agreement between methods doesn't show that they're right.", "quantities": [{"quantity": "1000 over the mean static permittivity", "methods_and_checks": ["DFT in VASP at 0 K, in small ordered cells, from structures that the learned potential PET-MAD proposed. Each functional has its own relaxations. A ferroelectric cell's permittivity is that of one frozen domain. So a dopant or strain that makes it more polar can lower it here, and yet raise it at room temperature, by bringing the Curie point nearer. No such permittivity has a check against measurements. Of the checks against measurements that bear on such cells, r²SCAN+rVV10 passed 1 and missed 3, as the members' records say. It missed the check of changes with doping and alloying. A doped cell is one arrangement in one shape of cell, either of which can decide the sign of a change."], "members": [{"member": "Sb", "note": "As the cell repeats, its added Sb and Zn atoms form an endless network of sites under 4 Å apart. By formal charges, its ions' shifts give a polarisation in µC/cm² of 2 in r²SCAN+rVV10, 2.1 in PBEsol and 2.1 in the LDA. Its own record lists a doubt.", "r²SCAN+rVV10": 94.2, "PBEsol": 87.0, "LDA": 92.0}, {"member": "Ta", "note": "As the cell repeats, its added Ta and Zn atoms form an endless network of sites under 4 Å apart.", "r²SCAN+rVV10": 48.1, "PBEsol": 46.2, "LDA": 50.3}], "agreement": {"margin": 0.7, "all methods": {"on_each_member's_sign": {"agree": 2, "disagree": 0}, "on_each_pair's_order": {"agree": 1, "disagree": 0}}, "PBEsol against r²SCAN+rVV10": {"on_each_member's_sign": {"agree": 2, "disagree": 0}, "on_each_pair's_order": {"agree": 1, "disagree": 0}, "mean_difference": -4.55, "mean_absolute_difference_as_percent_of_the_mean_size": 6.4, "mean_absolute_difference_in_changes_between_members_as_percent_of_their_mean_size": 11.5}, "LDA against r²SCAN+rVV10": {"on_each_member's_sign": {"agree": 2, "disagree": 0}, "on_each_pair's_order": {"agree": 1, "disagree": 0}, "mean_difference": 0.0, "mean_absolute_difference_as_percent_of_the_mean_size": 3.1, "mean_absolute_difference_in_changes_between_members_as_percent_of_their_mean_size": 9.5}}}, {"quantity": "the permittivity between fields of ±1 MV/cm along the most polarisable axis", "methods_and_checks": ["DFT in VASP at 0 K, in small ordered cells, from structures that the learned potential PET-MAD proposed. Each functional has its own relaxations. Of the checks against measurements that bear on such cells, r²SCAN+rVV10 passed none and missed 1, as the members' records say. A doped cell is one arrangement in one shape of cell, either of which can decide the sign of a change."], "members": [{"member": "Sb", "note": "As the cell repeats, its added Sb and Zn atoms form an endless network of sites under 4 Å apart. Its own record lists a doubt.", "r²SCAN+rVV10": 11.2, "PBEsol": 12.4, "LDA": 11.5}, {"member": "Ta", "note": "As the cell repeats, its added Ta and Zn atoms form an endless network of sites under 4 Å apart.", "r²SCAN+rVV10": 25.4, "PBEsol": 26.7, "LDA": 24.2}], "agreement": {"margin": 0.7, "all methods": {"on_each_member's_sign": {"agree": 2, "disagree": 0}, "on_each_pair's_order": {"agree": 1, "disagree": 0}}, "PBEsol against r²SCAN+rVV10": {"on_each_member's_sign": {"agree": 2, "disagree": 0}, "on_each_pair's_order": {"agree": 1, "disagree": 0}, "mean_difference": 1.25, "mean_absolute_difference_as_percent_of_the_mean_size": 6.8, "mean_absolute_difference_in_changes_between_members_as_percent_of_their_mean_size": 0.7}, "LDA against r²SCAN+rVV10": {"on_each_member's_sign": {"agree": 2, "disagree": 0}, "on_each_pair's_order": {"agree": 1, "disagree": 0}, "mean_difference": -0.45, "mean_absolute_difference_as_percent_of_the_mean_size": 4.1, "mean_absolute_difference_in_changes_between_members_as_percent_of_their_mean_size": 10.6}}}, {"quantity": "the gap, in eV", "methods_and_checks": ["DFT in VASP at 0 K, in small ordered cells, from structures that the learned potential PET-MAD proposed. Each functional has its own relaxations, but for the hybrids and any G₀W₀, which are on the r²SCAN+rVV10 structures. Of the checks against measurements that bear on such cells, HSE06 passed 1 and missed none, as the members' records say. A doped cell is one arrangement in one shape of cell, either of which can decide the sign of a change."], "members": [{"member": "Sb", "note": "As the cell repeats, its added Sb and Zn atoms form an endless network of sites under 4 Å apart. Its own record lists a doubt.", "r²SCAN+rVV10": 1.26, "PBEsol": 0.6, "LDA": 0.73, "HSE06": 2.36, "dielectric-dependent hybrid": 2.83}, {"member": "Ta", "note": "As the cell repeats, its added Ta and Zn atoms form an endless network of sites under 4 Å apart.", "r²SCAN+rVV10": 3.26, "PBEsol": 2.85, "LDA": 2.74, "HSE06": 4.41, "dielectric-dependent hybrid": 4.77}], "agreement": {"margin": 0.02, "all methods": {"on_each_member's_sign": {"agree": 2, "disagree": 0}, "on_each_pair's_order": {"agree": 1, "disagree": 0}}, "PBEsol against r²SCAN+rVV10": {"on_each_member's_sign": {"agree": 2, "disagree": 0}, "on_each_pair's_order": {"agree": 1, "disagree": 0}, "mean_difference": -0.535, "mean_absolute_difference_as_percent_of_the_mean_size": 23.7, "mean_absolute_difference_in_changes_between_members_as_percent_of_their_mean_size": 12.5}, "LDA against r²SCAN+rVV10": {"on_each_member's_sign": {"agree": 2, "disagree": 0}, "on_each_pair's_order": {"agree": 1, "disagree": 0}, "mean_difference": -0.525, "mean_absolute_difference_as_percent_of_the_mean_size": 23.2, "mean_absolute_difference_in_changes_between_members_as_percent_of_their_mean_size": 0.5}, "HSE06 against r²SCAN+rVV10": {"on_each_member's_sign": {"agree": 2, "disagree": 0}, "on_each_pair's_order": {"agree": 1, "disagree": 0}, "mean_difference": 1.12, "mean_absolute_difference_as_percent_of_the_mean_size": 49.8, "mean_absolute_difference_in_changes_between_members_as_percent_of_their_mean_size": 2.5}, "dielectric-dependent hybrid against r²SCAN+rVV10": {"on_each_member's_sign": {"agree": 2, "disagree": 0}, "on_each_pair's_order": {"agree": 1, "disagree": 0}, "mean_difference": 1.54, "mean_absolute_difference_as_percent_of_the_mean_size": 68.1, "mean_absolute_difference_in_changes_between_members_as_percent_of_their_mean_size": 3.0}}}]}